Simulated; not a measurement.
{"title": "GeCl₂(g) → GeCl₂*, at the two atoms of the upper terrace's last dimer (bare Si and bare Si) on Si(001)-2×1 with rebonded SB steps", "sort": "addition to dangling bonds", "process": "epitaxy on Si from the vapour, or its doping, pretreatment or contamination", "equation": "GeCl₂(g) → GeCl₂*", "surface": "Si(001)-2×1 with rebonded SB steps: a strip of the top layer, three dimers long, that repeats every eight surface spacings. The steps cross its dimer rows, and the lower terrace's first atoms are bonded to their edges. It is clean. The site is the two atoms of the upper terrace's last dimer (Si and Si), which are bare. In the equation, * marks a group on the surface.", "molecules": ["dichlorogermylene"], "series": [{"series": "addition to dangling bonds, as the reaction changes (crystal: Si; face: (001)-2×1 with rebonded SB steps; cover of the other sites: none; at the two atoms of the upper terrace's last dimer (bare Si and bare Si))", "what_changes": "the reaction", "here": "GeCl₂(g) → GeCl₂*"}, {"series": "addition to dangling bonds, as the site changes (reaction: GeCl₂(g) → GeCl₂*; crystal: Si; face: (001)-2×1 with rebonded SB steps; cover of the other sites: none)", "what_changes": "the site", "here": "at the two atoms of the upper terrace's last dimer (bare Si and bare Si)"}, {"series": "addition to dangling bonds, as the cover of the other sites changes (reaction: GeCl₂(g) → GeCl₂*; crystal: Si; face: (001)-2×1 with rebonded SB steps; at the two atoms of the upper terrace's last dimer (bare Si and bare Si))", "what_changes": "the cover of the other sites", "here": "none"}], "method": {"slab": "The slab has 7 atomic layers, and was built at the bulk's r²SCAN+rVV10 lattice constants. Its lowest two layers are held, as is the underside's ending of H. The top's reconstruction and cover were chosen, and weren't tested against others. For this record DFT relaxed all but the 128 held atoms of the slab's 268 (Si₂₀₄H₆₄), in a periodic cell of 15.37 by 30.75 Å at 90° (4.73 nm²) that is 27.5 Å high.", "dft": "Plane-wave PAW DFT in our DFT code, with a cutoff of 510 eV (around which the plane waves fade out), the single k-point (0.25, 0.25), Gaussian smearing of 0.02 eV and a dipole correction. Each gas is one molecule in a box, at the same cutoff. Structures were converged on r²SCAN+rVV10's own forces, to 0.03 eV/Å unless a doubt says otherwise, by our optimiser, in which a learned potential only chooses the next point. Each energy is then a single point with a search for lower electronic states, magnetic ones included. The values in HSE06-D3(BJ), rev-vdW-DF2 and RPBE are such single points on r²SCAN+rVV10's structures, and not those methods' own minima or saddles. RPBE has no dispersion term, so can put a state that dispersion binds, as it does a large adsorbed molecule, far too high.", "search": "Paths were searched with the potential PET-MAD (PET-MAD-S 1.6, learned from r²SCAN without spin), with D3(BJ) added. From 1 choice of reacting atoms it relaxed 113 poses with the bonds half made, tried to climb from 8 of them to saddles, and drove the bonds from 10 other starts, and found 6 paths, repeats included. 3 of the lowest paths were then tried in DFT. The record gives one that runs downhill from the gas if there is one, and otherwise the lowest, preferring those without side reactions. Each saddle has a negative curvature in DFT, and was followed down on both sides. A lower path, or another reaction altogether, may exist. Any barrier between the gas and the path's start wasn't searched for in DFT.", "zero_point_terms": "They are harmonic, from the vibrations of 10 atoms at and around the reacting bonds, with all the others held. Each is for r²SCAN+rVV10's own states, and needn't suit a method whose value is between others.", "warnings": "The optimiser's points go through the program's interface for dynamics, which can warn of a trajectory's energy whenever the search jumps to an unrelated structure. A real change of electronic state at a given structure shows against its single point, and is then listed as a doubt."}, "known_errors": ["This sort of step missed our check against measurements. Against the measured activation energy of acetylene's sticking on Si(001), with zero-point terms added and the lowest of our mechanisms, r²SCAN+rVV10 was 0.50 eV too low (311% of its size). On the same structures the error was 0.48 eV (302%) in HSE06-D3(BJ), 0.41 eV (255%) in rev-vdW-DF2, 0.01 eV (6%) in RPBE. An apparent activation energy of sticking is only a rough measure of the saddle's energy from the gas.", "In 94 random steps of this kind, a second search with two to four times the tries found a path more than 0.1 eV lower, or one with no barrier, in 6, where barriers averaged 1.0 eV. Six slower ones hadn't ended, and neither search can find a mechanism that wasn't among its routes.", "On our structures, mostly of non-metals, VASP's single points repeated 133 of r²SCAN+rVV10's barriers to 0.008 eV on average (1% of their mean size), and 159 reaction energies to 0.012 eV (1%). A finer k-mesh moved such values by under 0.01 eV on average (under 1%), and by 0.17 eV at most.", "Energies are electronic ones, extrapolated to no smearing, with no zero-point, thermal or entropy terms and no spin–orbit coupling. They hold for this slab and coverage, and the slab's size wasn't varied for this case."], "doubts": ["Some of these results are doubtful; see the notes after them."], "reacting_bonds": {"site_and_mechanism": "the Ge atom bridges the two sites", "bonds_to_form": ["Ge269–Si3", "Ge269–Si4"]}, "outcome": "One saddle was found on the path.", "values": [{"quantity": "barrier, with further reactions", "definition": "The energy of the saddle less that of the path's start. It isn't that of the equation as written, since other bonds have changed too (in the path's start, Si2–Cl271 formed, and Ge269–Cl271 parted).", "eV": null, "withheld_because": ["In the path's start a Cl of the gas has partly passed to the surface, so this rise includes its return."]}, {"quantity": "saddle's energy from the gas", "definition": "The energy of the saddle less that of the reactants apart. It's negative where the saddle lies below the gas's level.", "eV": {"r²SCAN+rVV10": -1.11, "HSE06-D3(BJ)": -1.19, "rev-vdW-DF2": -1.0, "RPBE": -0.46}, "agreement": "The slab's 3 methods with dispersion agree on the sign, and span 0.19 eV, or 17% of r²SCAN+rVV10's value. RPBE, without dispersion, has the same sign as r²SCAN+rVV10.", "zero_point_term_to_add_eV": {"r²SCAN+rVV10": 0.02}}, {"quantity": "reverse barrier", "definition": "The energy of the saddle less that of the path's end.", "eV": {"r²SCAN+rVV10": 0.64, "HSE06-D3(BJ)": 0.62, "rev-vdW-DF2": 0.36, "RPBE": 0.51}, "agreement": "The slab's 3 methods with dispersion span 0.28 eV, or 44% of r²SCAN+rVV10's value.", "zero_point_term_to_add_eV": {"r²SCAN+rVV10": -0.03}}, {"quantity": "reaction energy", "definition": "The energy of the path's end less that of the reactants apart. It's negative where the step releases energy. The product is the minimum in which this path ends, and may not be the lowest.", "eV": {"r²SCAN+rVV10": -1.75, "HSE06-D3(BJ)": -1.82, "rev-vdW-DF2": -1.36, "RPBE": -0.97}, "agreement": "The slab's 3 methods with dispersion agree on the sign, and span 0.46 eV, or 26% of r²SCAN+rVV10's value. RPBE, without dispersion, has the same sign as r²SCAN+rVV10.", "zero_point_term_to_add_eV": {"r²SCAN+rVV10": 0.05}}], "rate_constants": {"about": "log₁₀ of rates in s⁻¹ over one saddle at one site, by harmonic transition-state theory. Each takes its method's energies, and r²SCAN+rVV10's quantum vibrations of the atoms that the zero-point terms cover, with those under 50 cm⁻¹ raised to that. The spread is that of the methods with dispersion. It isn't the whole error, since tunnelling, other paths, anharmonic motion and the other atoms' entropy are left out. None is given where a barrier is too low for the theory, or from a molecule that the method binds by under 3kT. They haven't been checked against measurements, and aren't rates of growth or etching.", "tables": [{"of": "Backwards from the path's end over the saddle.", "rates": [{"celsius": 400, "log10_per_second": {"r²SCAN+rVV10": 8.4, "HSE06-D3(BJ)": 8.5, "rev-vdW-DF2": 10.5, "RPBE": 9.4}, "spread_in_decades": 2.1}, {"celsius": 600, "log10_per_second": {"r²SCAN+rVV10": 9.5, "HSE06-D3(BJ)": 9.6, "rev-vdW-DF2": 11.1, "RPBE": 10.2}, "spread_in_decades": 1.6}, {"celsius": 800, "log10_per_second": {"r²SCAN+rVV10": 10.2, "HSE06-D3(BJ)": 10.3, "rev-vdW-DF2": 11.5, "RPBE": 10.8}, "spread_in_decades": 1.3}, {"celsius": 1000, "log10_per_second": {"r²SCAN+rVV10": 10.6, "HSE06-D3(BJ)": 10.7, "rev-vdW-DF2": 11.8, "RPBE": 11.2}, "spread_in_decades": 1.2}]}]}, "notes": ["In the potential, 3 of the 6 paths that were found reached the product with no saddle.", "HSE06-D3(BJ)'s values are less sure, since the program warned of the surface before the step, the path's start, the saddle and the path's end (dispersion reference change)."], "states": {"about": "All of these are r²SCAN+rVV10's, unless a key names another method. An atom's number is its place in the cell, and a bonded neighbour is any atom within about 1.3 times the sum of the covalent radii, which at a saddle can be a mere contact. Energies count from the surface before the step, with any arriving gas far away. An imaginary wavenumber is from DFT's curvature along a direction that the optimiser's model gave, so its size is a lower limit. Bader's charges are left out where their basins were doubtful, and on a slab with covalent bonds between like atoms, where their signs can mislead. Löwdin's are on another scale, and are too positive by the electrons that their orbitals miss, as their mean shows. Atoms' moments are Hirshfeld's. A slab's gap and edges are those of the whole thin slab at its k-points, surface states and underside included, so they aren't the material's own. Those points omit Γ, so they can overstate even the slab's gap, and serve only to compare states. Where a molecule has no bound empty level, its LUMO is a state of its box. The dipole is the whole cell's, and is positive where its positive end is on top.", "in_order": [{"state": "the surface before the step", "is": "a minimum", "bonded_neighbours_Å": {"Si3": "Si4 2.31, Si27 2.44, Si31 2.46", "Si4": "Si3 2.31, Si28 2.35, Si32 2.43, Si59 2.86"}, "loewdin_charges_e": {"Si3": -0.09, "Si4": 0.18, "mean of all atoms": 0.04}, "gap_eV": {"r²SCAN+rVV10": 0.39, "HSE06-D3(BJ)": 0.65}, "band_edges_from_the_vacuum_eV": {"r²SCAN+rVV10": {"highest_filled": -5.05, "lowest_empty": -4.66}, "HSE06-D3(BJ)": {"highest_filled": -5.15, "lowest_empty": -4.49}}, "dipole_e_Å": -0.39}, {"state": "the arriving gas", "is": "a molecule of GeCl₂", "bonded_neighbours_Å": {"Ge269": "Cl270 2.18, Cl271 2.18"}, "loewdin_charges_e": {"Ge269": 0.61, "mean of all atoms": 0.05}, "homo_lumo_gap_eV": {"r²SCAN+rVV10": 3.62, "HSE06-D3(BJ)": 4.37}}, {"state": "the path's start", "is": "a minimum", "energy_eV": -1.83, "lengths_Å": {"Ge269–Si3": 2.57, "Ge269–Si4": 4.49}, "bonded_neighbours_Å": {"Si3": "Si27 2.40, Si4 2.42, Si31 2.47, Ge269 2.57", "Si4": "Si28 2.33, Si3 2.42, Si32 2.45, Si59 2.81", "Ge269": "Cl270 2.21, Si3 2.57"}, "loewdin_charges_e": {"Si3": -0.01, "Si4": 0.2, "Ge269": 0.38, "mean of all atoms": 0.04}, "moments_muB": {"cell": 0.0, "Si6": -0.17, "Si5": 0.14}, "gap_eV": {"r²SCAN+rVV10": 0.25, "HSE06-D3(BJ)": 0.52}, "dipole_e_Å": -0.39, "other_bonds_since_the_reactants": "Si2–Cl271 formed, and Ge269–Cl271 parted"}, {"state": "the saddle", "is": "a saddle", "energy_eV": -1.11, "lengths_Å": {"Ge269–Si3": 2.51, "Ge269–Si4": 3.13}, "imaginary_wavenumber_per_cm": 56, "bonded_neighbours_Å": {"Si3": "Si4 2.42, Si27 2.42, Si31 2.47, Ge269 2.51", "Si4": "Si28 2.33, Si3 2.42, Si32 2.44, Si59 2.85", "Ge269": "Cl271 2.22, Cl270 2.30, Si3 2.51"}, "loewdin_charges_e": {"Si3": 0.04, "Si4": 0.21, "Ge269": 0.36, "mean of all atoms": 0.04}, "gap_eV": {"r²SCAN+rVV10": 0.4, "HSE06-D3(BJ)": 0.67}, "dipole_e_Å": -1.07}, {"state": "the path's end", "is": "a minimum", "energy_eV": -1.75, "lengths_Å": {"Ge269–Si3": 2.4, "Ge269–Si4": 2.4}, "bonded_neighbours_Å": {"Si3": "Ge269 2.40, Si27 2.43, Si31 2.45, Si4 2.46", "Si4": "Ge269 2.40, Si28 2.42, Si32 2.43, Si3 2.46", "Ge269": "Cl270 2.16, Cl271 2.16, Si4 2.40, Si3 2.40"}, "loewdin_charges_e": {"Si3": 0.01, "Si4": 0.03, "Ge269": 0.57, "mean of all atoms": 0.04}, "gap_eV": {"r²SCAN+rVV10": 0.4, "HSE06-D3(BJ)": 0.67}, "dipole_e_Å": -0.78}]}, "structures": {"about": "Positions in Å of the reacting groups and the atoms that hold them, with the vacuum along +z. The slab is periodic in its plane, so two bonded atoms may be printed a cell apart. The minima and saddles are r²SCAN+rVV10's.", "the path's start": "Si2 3.11 14.99 14.82; Si3 8.19 14.98 14.91; Si4 10.56 14.87 14.44; Si27 7.67 13.12 13.49; Si28 11.51 12.90 13.62; Si31 7.76 17.14 13.79; Si32 11.41 17.06 13.77; Si59 9.60 13.45 12.21; Ge269 6.99 14.64 17.16; Cl270 6.74 12.47 16.79; Cl271 4.26 15.12 16.67", "the saddle": "Si2 2.88 14.94 14.41; Si3 8.28 14.98 14.96; Si4 10.64 14.89 14.45; Si27 7.67 13.11 13.55; Si28 11.52 12.90 13.61; Si31 7.77 17.12 13.84; Si32 11.43 17.09 13.78; Si59 9.59 13.43 12.24; Ge269 9.23 14.33 17.19; Cl270 9.23 12.16 16.44; Cl271 7.49 14.30 18.57", "the path's end": "Si2 2.87 14.95 14.41; Si3 8.38 15.03 14.82; Si4 10.84 14.98 14.78; Si27 7.73 13.09 13.52; Si28 11.47 12.98 13.58; Si31 7.78 17.18 13.82; Si32 11.45 17.13 13.83; Si59 9.63 13.38 12.17; Ge269 9.65 15.02 16.86; Cl270 9.62 13.25 18.10; Cl271 9.66 16.76 18.14"}, "notes_on_the_results": {"doubts": ["Each slab's structure was made without spin, and wasn't made again where a single point found a lower state, to keep the steps buckled. ", "By the path's start, Si2–Cl271 formed, and Ge269–Cl271 parted too. The equation doesn't show that, and the energies include it.", "Another proposed path, which might be lower, came to nothing in DFT. It reacted in another way first.", "The single point of the path's start has a force of 0.10 eV/Å, where the run that made its structure had 0.03. That run had no spin, and the single point has moments."]}, "run_times": ["relaxations with the learned potential PET-MAD and D3(BJ) (268 atoms): 100 s on 8 vCPUs (AMD EPYC).", "r²SCAN+rVV10 relaxation in our DFT code, with the learned potential PET-MAD choosing the steps, 3 runs (268 atoms): 184 to 571 s each on 16 vCPUs (AMD EPYC).", "a run of our DFT code that needed more memory, 7 runs (268 to 271 atoms): 148 to 591 s each on 16 vCPUs (AMD EPYC, AMD EPYC 9755, Intel Xeon).", "r²SCAN+rVV10 single point in our DFT code, with a search for lower electronic states, 6 runs (268 to 271 atoms): 378 to 1,579 s each on 32 vCPUs (AMD EPYC, Intel Xeon).", "search for the step's paths with the learned potential PET-MAD and D3(BJ) (271 atoms): 2,531 s on 16 vCPUs (Intel Xeon).", "r²SCAN+rVV10 relaxation of a molecule in our DFT code, with the learned potential PET-MAD choosing the steps (3 atoms): 22 s on 8 vCPUs (Intel Xeon).", "r²SCAN+rVV10 single point of a molecule in our DFT code, with a search for lower electronic states (3 atoms): 21 s on 8 vCPUs (AMD EPYC).", "r²SCAN+rVV10 search for saddles and their ends in our DFT code, with the learned potential PET-MAD choosing the steps, 3 runs (271 atoms): 1,637 to 7,288 s each on 16 vCPUs (AMD EPYC, Intel Xeon).", "rev-vdW-DF2 single point of a molecule in our DFT code, with a search for lower electronic states (3 atoms): 19 s on 8 vCPUs (AMD EPYC).", "RPBE single point of a molecule in our DFT code, with a search for lower electronic states (3 atoms): 12 s on 8 vCPUs (AMD EPYC).", "HSE06-D3(BJ) single point of a molecule in our DFT code, with a search for lower electronic states (3 atoms): 21 s on 8 vCPUs (AMD EPYC).", "rev-vdW-DF2 single point in our DFT code, with a search for lower electronic states (268 atoms): 304 s on 32 vCPUs (AMD EPYC).", "RPBE single point in our DFT code, with a search for lower electronic states (268 atoms): 730 s on 16 vCPUs (AMD EPYC).", "HSE06-D3(BJ) single point in our DFT code, with a search for lower electronic states (268 atoms): 69 s on one H200.", "rev-vdW-DF2 single points on 3 structures in our DFT code, with a search for lower electronic states (271 atoms): 2,221 s on 32 vCPUs (Intel Xeon).", "RPBE single points on 3 structures in our DFT code, with a search for lower electronic states (271 atoms): 936 s on 32 vCPUs (AMD EPYC).", "HSE06-D3(BJ) single points on 3 structures in our DFT code, with a search for lower electronic states (271 atoms): 280 s on one H100.", "r²SCAN+rVV10 force constants by finite differences in our DFT code, 4 runs (268 to 271 atoms): 1,873 to 4,593 s each on 16 vCPUs (AMD EPYC, Intel Xeon).", "r²SCAN+rVV10 force constants by finite differences in our DFT code (3 atoms): 50 s on 8 vCPUs (AMD EPYC)."]}